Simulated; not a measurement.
{"material": "amorphous Pb₄₀Te₆₀ oxide", "family": "optical oxide films and glasses", "design": {"base": "Te", "second": "Pb", "second_percent": 40, "third": null, "third_percent": 0, "fourth": null, "fourth_percent": 0}, "nominal_atomic_percent": {"O": 61.54, "Pb": 15.38, "Te": 23.08}, "method": "One cell of this glass, which learned potentials quenched from the melt and DFT then relaxed. One cell's values scatter about the glass's. Springs kept the hot anions from pairing. So fast a quench leaves more disorder than a real glass has, and the composition may really crystallise or unmix. VASP then calculated the cells in r²SCAN+rVV10 at one k-point, without spin. A learned potential proposes how the ions follow a strain or a field, and directions in which it slides are pinned. That can leave one cell's modulus a fifth too high. The moduli are Voigt's averages, an upper bound. Neighbours are counted within 1.32 times the cation's usual distance to its three nearest anions, and their means are over the cations. The mean bond length averages each kind of bond's median. The formation energy is from the elements' crystals and molecules, with no correction. The electrons' responses are plain r²SCAN's. The spectrum is of independent electrons on a finer mesh, with the empty bands raised by HSE06's shift. Tauc's line is fitted where α is 30,000 to 200,000 per cm, and no gap is given where it ends well below the cells' lowest transitions. The index is at 633 nm, from ε∞ in a finite field, with that spectrum's dispersion.", "check_against_measurements": {"summary": "Against measurements on dense films and bulk glasses of oxides and oxynitrides, this method's mean error, and its root-mean-square error in a change, were: density 1% low and 5% (45 cases); Young's modulus 18% low and 21% (29 cases); index 1% high and 3% (34 cases); dielectric constant κ 3% low and 37% (76 cases); Tauc gap 13% low and 23% (31 cases, and 1 with no value). Over amorphous materials of all sorts, they were 1% high and 2% for 50 bond lengths, and 1% high and 13% for 53 coordination numbers. No formation energy or thermal conductivity was compared.", "properties": {"density": {"bar": "met", "least_change_taken_as_resolved": "12%"}, "Young's modulus": {"bar": "missed, with an error in a change of 21% (23% among films), against a bar of 11% and 64% for predicting no change", "least_change_taken_as_resolved": "26%"}, "refractive index": {"bar": "missed, with an error in a change of 4.1% among films, against a bar of 3.5% and 19% for predicting no change", "least_change_taken_as_resolved": "7%"}, "dielectric constant κ": {"bar": "missed, with an error in a change of 37% (45% among films), against a bar of 15% and 90% for predicting no change", "least_change_taken_as_resolved": "57%"}, "Tauc gap": {"bar": "missed, with an error in a change of 23%, against a bar of 9% and 39% for predicting no change", "least_change_taken_as_resolved": "26%"}, "mean bond length": {"bar": "missed, with an error in a change of 2.7% among films, against a bar of 2% and 22% for predicting no change", "least_change_taken_as_resolved": "4%"}, "mean coordination number": {"bar": "missed, with an error in a change of 13% (15% among films), against a bar of 10% and 69% for predicting no change", "least_change_taken_as_resolved": "17%"}}}, "atoms_in_the_cell": {"O": 62, "Pb": 16, "Te": 23}, "density_g_per_cm3": 6.815, "youngs_modulus_gpa": 34.169, "mean_coordination": 4.641, "mean_bond_length_angstrom": 2.248, "formation_energy_ev_per_atom": -1.201, "static_dielectric_constant": 23.249, "refractive_index": 2.282, "tauc_gap_ev": 3.517, "bulk_modulus_gpa": 27.628, "shear_modulus_gpa": 13.204, "electronic_dielectric_constant": 4.875, "hse06_gap_between_levels_at_gamma_ev": 3.038, "failures": [], "structure_from_the_learned_potential": {"cubic_cell_side_angstrom": 12.003, "positions_angstrom": {"O": [[9.816, 6.717, 9.844], [7.98, 10.497, 1.75], [7.084, 6.992, 10.072], [4.236, 8.332, 8.168], [2.899, 10.957, 11.252], [6.718, 9.94, 4.373], [10.134, 0.419, 1.32], [10.886, 8.018, 7.19], [1.286, 2.753, 7.59], [3.275, 0.988, 6.232], [6.319, 7.071, 4.093], [11.524, 2.315, 11.461], [5.019, 11.749, 0.784], [3.988, 5.486, 11.653], [0.254, 9.663, 10.196], [5.545, 4.139, 9.427], [6.46, 4.122, 11.967], [11.5, 5.008, 3.38], [3.936, 11.804, 3.74], [11.331, 0.68, 4.139], [8.461, 6.962, 0.422], [2.244, 5.954, 4.461], [0.868, 3.964, 9.995], [2.254, 2.989, 0.267], [11.269, 3.167, 5.424], [2.315, 0.355, 1.421], [5.624, 8.711, 2.052], [4.051, 6.216, 2.481], [0.294, 7.031, 11.348], [9.484, 5.176, 6.035], [7.423, 2.102, 1.701], [1.13, 0.931, 9.521], [2.427, 10.459, 5.669], [11.117, 7.402, 4.442], [10.235, 0.099, 10.364], [3.416, 10.988, 8.578], [7.749, 2.816, 5.499], [9.885, 10.771, 7.891], [10.852, 4.377, 8.143], [6.155, 6.686, 7.177], [10.029, 4.284, 1.236], [8.933, 9.598, 10.11], [1.844, 8.726, 3.544], [4.668, 3.15, 1.356], [8.429, 7.586, 5.496], [11.369, 0.794, 6.93], [0.27, 2.825, 1.987], [7.999, 4.142, 8.189], [7.596, 11.817, 10.86], [0.095, 9.767, 5.414], [5.573, 2.684, 3.64], [3.546, 5.824, 6.9], [3.492, 8.003, 0.482], [8.594, 5.571, 3.407], [0.808, 9.238, 0.986], [5.201, 9.821, 10.376], [5.973, 0.742, 5.44], [7.313, 10.916, 8.157], [6.019, 2.027, 7.713], [10.462, 10.023, 2.869], [8.593, 1.218, 8.499], [3.957, 8.057, 5.195]], "Pb": [[0.6, 10.813, 3.129], [0.14, 10.761, 7.97], [6.094, 9.097, 6.663], [9.137, 1.785, 11.789], [11.99, 6.259, 9.121], [3.135, 1.586, 8.419], [0.373, 0.021, 11.522], [6.15, 0.183, 2.853], [0.089, 5.52, 5.534], [1.732, 7.112, 1.841], [5.398, 0.075, 10.469], [2.69, 2.324, 2.473], [8.463, 0.17, 6.416], [8.707, 8.084, 8.365], [10.166, 6.647, 2.197], [7.307, 9.239, 11.676]], "Te": [[0.564, 3.783, 0.058], [1.906, 8.645, 5.407], [9.3, 11.491, 2.722], [6.977, 2.807, 9.119], [4.944, 6.964, 1.001], [8.782, 11.39, 9.37], [4.035, 6.152, 4.899], [3.408, 9.548, 9.761], [6.434, 3.635, 2.053], [4.707, 6.444, 8.32], [3.38, 10.83, 1.11], [8.368, 5.896, 10.886], [4.169, 11.488, 5.578], [10.634, 3.419, 2.805], [0.004, 2.465, 8.975], [9.571, 3.544, 6.994], [10.387, 8.755, 5.505], [5.895, 2.644, 5.626], [4.642, 3.758, 11.36], [7.75, 5.866, 5.055], [7.168, 8.579, 3.181], [0.306, 1.562, 5.496], [11.534, 8.736, 11.665]]}}, "structure_relaxed_by_dft": {"cubic_cell_side_angstrom": 12.084, "positions_angstrom": {"O": [[9.927, 7.049, 10.07], [8.024, 10.471, 1.736], [7.181, 7.137, 10.238], [4.057, 8.337, 8.117], [2.789, 10.989, 11.25], [6.709, 10.033, 4.222], [10.123, 0.357, 1.189], [10.953, 8.177, 7.405], [1.283, 2.662, 7.586], [3.355, 0.983, 6.291], [6.456, 7.279, 4.366], [11.604, 2.371, 11.524], [4.997, 11.735, 0.757], [4.025, 5.353, 11.831], [0.139, 9.382, 10.231], [5.509, 4.248, 9.536], [6.579, 4.155, 12.037], [11.665, 5.042, 3.398], [3.979, 11.915, 3.783], [11.169, 0.479, 4.33], [8.542, 7.016, 0.455], [2.271, 6.104, 4.324], [1.1, 3.842, 10.08], [2.305, 2.82, 0.243], [0.027, 3.001, 4.901], [2.3, 0.236, 1.412], [5.742, 8.615, 1.981], [4.244, 6.16, 2.5], [0.064, 7.074, 11.767], [9.739, 5.013, 5.795], [7.586, 2.111, 1.696], [0.983, 0.942, 9.567], [2.517, 10.529, 5.675], [11.394, 7.401, 4.675], [10.489, 12.034, 10.014], [3.474, 11.037, 8.614], [7.724, 2.873, 5.962], [9.559, 10.823, 7.796], [11.192, 4.788, 8.187], [5.98, 6.657, 7.172], [10.197, 4.328, 1.344], [9.068, 9.713, 10.214], [1.83, 8.875, 3.559], [4.856, 2.991, 1.379], [8.674, 7.59, 5.643], [11.04, 1.234, 6.974], [0.345, 2.79, 1.957], [8.48, 5.596, 8.17], [7.878, 12.045, 11.082], [0.151, 9.824, 5.498], [5.883, 2.716, 3.738], [3.409, 5.893, 6.775], [3.439, 7.91, 0.531], [8.563, 5.698, 3.417], [0.778, 9.377, 0.992], [5.012, 9.614, 10.531], [6.001, 0.727, 5.471], [7.026, 10.855, 8.85], [5.772, 1.981, 7.828], [10.526, 10.075, 2.775], [8.456, 1.102, 8.557], [4.013, 8.108, 5.094]], "Pb": [[0.583, 10.871, 3.099], [11.831, 10.912, 8.419], [6.004, 8.914, 6.37], [9.004, 1.906, 11.919], [12.04, 6.761, 9.217], [3.136, 1.457, 8.521], [0.268, 0.165, 11.685], [6.132, 0.13, 2.807], [0.299, 5.319, 5.569], [1.674, 7.19, 1.89], [5.594, 11.973, 10.256], [2.784, 2.234, 2.425], [8.87, 0.536, 6.331], [8.587, 8.128, 8.408], [10.246, 6.582, 2.207], [7.324, 9.27, 11.676]], "Te": [[0.697, 3.741, 0.005], [1.886, 8.77, 5.422], [9.343, 11.511, 2.628], [6.933, 2.774, 9.152], [4.931, 6.878, 0.897], [8.739, 11.45, 9.449], [4.063, 6.222, 4.776], [3.305, 9.58, 9.768], [6.527, 3.606, 2.098], [4.485, 6.464, 8.245], [3.376, 10.826, 0.978], [8.518, 6.037, 10.935], [4.243, 11.583, 5.61], [10.881, 3.408, 2.886], [0.054, 2.566, 9.018], [9.501, 4.203, 7.533], [10.556, 8.75, 5.631], [5.895, 2.596, 5.8], [4.835, 3.697, 11.364], [7.963, 5.903, 5.165], [7.23, 8.608, 3.139], [0.249, 1.271, 5.593], [11.485, 8.828, 11.872]]}}, "run_times": ["melt and quench on the learned potential PET-MAD-S 1.6, 6 runs (99 to 101 atoms): 6,048 to 7,297 s each on 4 vCPUs (AMD EPYC).", "r²SCAN+rVV10 relaxation in VASP, 6 runs (99 to 101 atoms): 683 to 2,410 s each on 16 vCPUs (AMD EPYC, Intel Xeon).", "r²SCAN response to a field in VASP, 3 runs (99 to 101 atoms): 1,692 to 11,611 s each on 16 vCPUs (AMD EPYC, Intel Xeon).", "r²SCAN response to a field in VASP (again, by damped steps, as the Born charges had missed their sum rule), with no result, 2 runs: 4,659 to 8,029 s each on 16 vCPUs (AMD EPYC).", "r²SCAN+rVV10 force constants in VASP, 3 runs (99 to 101 atoms): 584 to 705 s each on 16 vCPUs (AMD EPYC, Intel Xeon).", "r²SCAN+rVV10 elastic constants in VASP, 6 runs (99 to 101 atoms): 985 to 1,909 s each on 16 vCPUs (AMD EPYC, Intel Xeon).", "HSE06 levels in VASP, 4 runs (99 to 101 atoms): 226 to 364 s each on 16 vCPUs (AMD EPYC).", "r²SCAN optical spectrum in VASP, 4 runs (99 to 101 atoms): 772 to 1,154 s each on 16 vCPUs (AMD EPYC, Intel Xeon).", "r²SCAN response to a field in VASP (again, by damped steps, as the Born charges had missed their sum rule) (99 atoms): 1,679 s on 16 vCPUs (Intel Xeon).", "r²SCAN response to a field in VASP, with no result: 13,695 s on 16 vCPUs (AMD EPYC)."]}